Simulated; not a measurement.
{"material": "amorphous SiO₂/largely crystalline HfO₂ with an oxide layer of 50% Po and 50% Ta", "family": "dipole layers between amorphous silica and largely crystalline hafnia", "design": {"dopant": "Po", "codopant": "Ta", "share": 50}, "added_cations_1e14_per_cm2": {"Po": 3.63, "Ta": 3.63}, "method": "Learned potentials made this structure. NEP89 quenched the two films, and PET-MAD relaxed them, and then, with every mass set to 25 u, melted the middle of the stack at 5000 K, held it at 3200 K for 4.5 ps, cooled it to 1400 K in 9 ps and then to 100 K, and relaxed it. r²SCAN at 500 eV (PAW, Γ point, dipole correction) then relaxed it for up to 12 steps, towards 0.12 eV/Å. Atoms tagged 0 stayed where the potentials put them, and those tagged 2 moved as one body. The undoped stacks' and crystalline oxides' values were calculated beforehand in the DFT code, with the same PAW files. A threshold shift is the vacuum step of a blank, which is the same stack with a layer of HfO₂, less this stack's.", "check_against_measurements": "This method missed its check: for six elements, differences between mean shifts were 0.32 V off, where 0.25 was allowed and predicting no change gives 0.44. That supports a large change's direction, and not its size. The other quantities are unchecked. No measured shift was compared for Po.", "limits": "There is no silicon channel, gate metal or fixed charge, and the layer was put at the interface by hand. The potentials have no explicit long-range electrostatics. PET-MAD's energies favour large dipoles more than r²SCAN's do, so it probably exaggerates differences between layers. The slab's free faces can set its gap. The melt's height is fixed by an assumed volume for each oxide, which the added thickness mostly repeats.", "note": "This is one small glass. Its step scatters from glass to glass by 0.6 to 1.2 V, depending on the layer, so only the mean of many is a prediction. A state's shares are as the DFT code divides it among the atoms, and another division would give other shares.", "zero_of_the_shifts": "The blank only adds HfO₂ to HfO₂, which should shift nothing, yet its vacuum step lies 0.26 ± 0.05 V from that of the stack with no layer, for an unknown cause. So the zero of these shifts is unsure by about that much, and those from the blank were mostly more negative than the measured ones.", "threshold_shift_of_all_cells_V": {"mean": -0.796, "standard_error": 0.076, "cells": 125, "mean_from_the_stack_with_no_layer": -0.512}, "r2SCAN": {"vacuum_step_hafnia_less_silica_eV": -0.101, "slab_gap_eV": 2.181, "highest_filled_state_shares": {"Si": 0.0, "O": 0.94, "Hf": 0.06, "Po": 0.0, "Ta": 0.0}, "lowest_empty_state_shares": {"Si": 0.03, "O": 0.45, "Hf": 0.0, "Po": 0.49, "Ta": 0.03}, "threshold_shift_V": -1.991, "largest_force_left_eV_per_angstrom": 0.37, "dopants": {"Po": {"effective_coordination_number": 3.62, "oxygen_bond_angstrom": 2.058, "share_of_its_oxygens_on_Si": 0.43, "share_of_its_oxygens_on_Hf": 0.21}, "Ta": {"effective_coordination_number": 4.29, "oxygen_bond_angstrom": 1.887, "share_of_its_oxygens_on_Si": 0.19, "share_of_its_oxygens_on_Hf": 0.44}}, "Si_O_Si_bridges": 44, "oxygens_on_one_Si": 9, "O_O_bonds": 0}, "structure_from_the_learned_potentials": {"cell_angstrom": [10.5, 10.5, 30.0], "elements": "Si O Si Si Si O O O O Si O O Si O O O O O Si O O Si O O Si Si O Si O Si O O O O Si O O Si O Si O O O Si Si O Si Si Si O Si O O O Si O O O O O O O O Si O O O O O Si O O O Hf Hf Hf Hf Hf Hf O Hf O Hf O O O O O Hf Hf O O O O Hf O O O Hf O O O O O Hf O O O O Hf Hf Hf Hf O O O O O O O O Hf O Hf O O O Hf O O O O Hf O O O O Hf O Hf O O Hf O O Po O O Po Ta O Po O O O O O O O Ta Ta O O Ta O O Po O O O", "tags": "11110110001110111110001100100110001001000111100100111100011001000011011112122121111121212221122221111212121121221211221111211221112211222222122211111111111111111111111111", "positions_angstrom": [[9.531, 7.14, 12.108], [1.839, 6.14, 16.594], [4.812, 5.874, 12.041], [2.155, 7.142, 9.657], [8.864, 7.868, 6.525], [9.533, 2.361, 12.345], [1.386, 5.799, 10.123], [5.533, 2.681, 6.862], [7.373, 4.471, 6.222], [2.384, 2.802, 9.078], [1.907, 8.317, 10.796], [9.526, 4.003, 10.3], [5.184, 2.47, 13.788], [10.433, 10.126, 8.753], [4.222, 9.617, 10.194], [8.842, 1.243, 9.984], [8.89, 7.832, 10.74], [3.304, 1.677, 9.871], [7.85, 7.418, 9.55], [9.747, 3.645, 5.574], [7.304, 3.575, 8.666], [9.928, 2.061, 5.954], [10.049, 5.643, 11.86], [0.158, 8.133, 12.684], [4.35, 5.27, 8.982], [6.373, 3.944, 7.373], [2.223, 4.39, 14.838], [0.784, 9.171, 7.741], [3.167, 4.187, 8.863], [2.171, 3.422, 13.536], [1.502, 4.13, 12.257], [6.188, 0.344, 5.844], [8.029, 0.079, 7.689], [1.421, 7.861, 8.427], [0.61, 4.53, 10.897], [2.064, 2.247, 7.615], [4.922, 0.519, 8.196], [6.373, 0.432, 12.076], [10.311, 8.581, 6.604], [8.949, 4.845, 6.355], [3.718, 6.763, 9.062], [1.141, 2.232, 14.043], [6.386, 8.051, 9.769], [8.545, 4.504, 9.167], [4.537, 0.656, 9.741], [1.906, 10.106, 7.058], [2.13, 1.106, 6.481], [9.303, 0.969, 11.513], [5.07, 1.144, 6.696], [5.334, 5.141, 7.714], [5.29, 8.57, 10.814], [6.299, 2.934, 12.666], [5.794, 1.09, 10.701], [7.726, 5.809, 9.71], [7.746, 10.481, 6.083], [3.649, 1.097, 5.898], [9.071, 6.394, 5.85], [4.886, 5.066, 10.588], [3.476, 8.032, 18.172], [9.815, 1.931, 7.583], [0.899, 1.515, 5.483], [6.054, 9.342, 12.017], [9.45, 4.824, 7.912], [9.256, 0.728, 8.522], [8.181, 7.773, 8.01], [7.981, 8.925, 5.644], [5.475, 0.848, 13.414], [7.965, 0.433, 12.281], [8.751, 1.072, 5.366], [1.061, 9.203, 11.87], [4.504, 7.418, 11.604], [1.163, 3.182, 10.007], [8.596, 1.076, 20.961], [7.027, 9.076, 24.205], [5.159, 7.238, 19.2], [8.777, 6.492, 23.106], [5.274, 1.24, 23.103], [10.387, 4.853, 20.488], [5.275, 6.489, 23.107], [0.484, 5.746, 18.707], [7.058, 5.024, 20.531], [9.593, 7.032, 16.047], [8.752, 2.026, 19.158], [10.439, 3.316, 18.622], [1.774, 10.37, 24.574], [10.435, 0.778, 19.031], [0.03, 5.083, 22.627], [6.872, 8.291, 18.656], [0.026, 9.078, 24.206], [1.775, 6.49, 23.11], [0.022, 10.332, 22.622], [1.686, 0.907, 20.993], [0.198, 8.404, 18.697], [3.524, 10.327, 22.619], [0.026, 3.826, 24.208], [7.027, 2.353, 22.815], [1.773, 2.676, 24.631], [5.588, 6.513, 20.992], [6.998, 9.59, 17.259], [4.623, 5.645, 16.185], [8.812, 6.123, 20.994], [8.777, 7.927, 24.633], [10.213, 3.929, 15.94], [5.275, 10.368, 24.576], [7.042, 9.968, 20.52], [0.027, 7.608, 22.815], [2.266, 3.311, 17.57], [7.211, 5.189, 15.989], [8.774, 10.369, 24.58], [3.648, 0.103, 20.468], [8.777, 1.24, 23.105], [3.526, 9.076, 24.204], [3.238, 9.703, 16.993], [1.775, 7.93, 24.634], [5.407, 0.874, 21.055], [3.532, 5.771, 19.422], [7.028, 10.326, 22.62], [3.525, 7.602, 22.818], [6.413, 5.588, 18.645], [3.765, 5.73, 13.276], [1.559, 3.628, 20.617], [3.625, 4.144, 20.661], [0.025, 2.36, 22.813], [1.625, 2.093, 19.21], [8.803, 9.04, 20.661], [7.027, 7.603, 22.816], [8.773, 5.118, 24.577], [1.924, 7.194, 19.347], [7.356, 0.457, 18.742], [3.272, 0.269, 15.193], [5.276, 2.676, 24.63], [3.522, 5.075, 22.624], [0.094, 9.861, 20.514], [1.462, 6.278, 21.032], [7.023, 5.077, 22.622], [3.525, 2.353, 22.816], [5.274, 5.118, 24.58], [3.524, 3.825, 24.207], [8.777, 2.677, 24.633], [1.773, 1.242, 23.102], [2.753, 0.331, 18.506], [5.276, 7.927, 24.63], [7.026, 3.824, 24.205], [1.775, 5.119, 24.586], [5.184, 10.006, 16.829], [6.013, 3.977, 17.141], [7.044, 8.065, 15.666], [1.287, 9.327, 16.262], [9.698, 2.512, 14.529], [10.275, 8.627, 16.916], [8.435, 7.009, 13.309], [7.718, 4.309, 12.18], [6.269, 5.698, 12.767], [3.558, 2.284, 19.841], [2.084, 9.94, 12.866], [3.664, 2.792, 13.288], [5.025, 9.071, 20.188], [8.653, 4.276, 13.99], [3.304, 7.986, 15.116], [0.94, 4.509, 17.221], [7.994, 6.634, 15.142], [8.613, 3.679, 20.332], [5.539, 3.781, 20.727], [3.219, 6.038, 15.186], [7.684, 2.937, 17.644], [8.969, 9.879, 16.628], [3.831, 9.525, 13.801], [5.583, 2.869, 15.257], [1.954, 8.9, 20.459], [0.035, 10.426, 11.494]]}, "structure_after_r2SCAN": {"cell_angstrom": [10.5, 10.5, 30.0], "elements": "Si O Si Si Si O O O O Si O O Si O O O O O Si O O Si O O Si Si O Si O Si O O O O Si O O Si O Si O O O Si Si O Si Si Si O Si O O O Si O O O O O O O O Si O O O O O Si O O O Hf Hf Hf Hf Hf Hf O Hf O Hf O O O O O Hf Hf O O O O Hf O O O Hf O O O O O Hf O O O O Hf Hf Hf Hf O O O O O O O O Hf O Hf O O O Hf O O O O Hf O O O O Hf O Hf O O Hf O O Po O O Po Ta O Po O O O O O O O Ta Ta O O Ta O O Po O O O", "tags": "11110110001110111110001100100110001001000111100100111100011001000011011112122121111121212221122221111212121121221211221111211221112211222222122211111111111111111111111111", "positions_angstrom": [[9.54, 7.163, 12.078], [1.658, 5.92, 16.562], [4.756, 5.825, 12.046], [2.144, 7.129, 9.658], [8.864, 7.868, 6.525], [9.287, 2.335, 12.333], [1.427, 5.761, 10.124], [5.533, 2.681, 6.862], [7.373, 4.471, 6.222], [2.384, 2.802, 9.078], [1.858, 8.3, 10.767], [9.484, 3.956, 10.314], [4.971, 2.394, 13.65], [10.433, 10.126, 8.753], [4.179, 9.561, 10.144], [8.824, 1.203, 9.988], [8.877, 7.878, 10.714], [3.301, 1.664, 9.864], [7.831, 7.424, 9.552], [9.747, 3.645, 5.574], [7.304, 3.575, 8.666], [9.928, 2.061, 5.954], [10.052, 5.681, 11.763], [0.165, 8.162, 12.676], [4.35, 5.27, 8.982], [6.373, 3.944, 7.373], [2.168, 4.136, 14.827], [0.784, 9.171, 7.741], [3.167, 4.187, 8.863], [1.966, 3.197, 13.52], [1.321, 4.019, 12.294], [6.188, 0.344, 5.844], [8.029, 0.079, 7.689], [1.421, 7.861, 8.427], [0.57, 4.524, 10.896], [2.064, 2.247, 7.615], [4.922, 0.519, 8.196], [6.333, 0.287, 12.051], [10.311, 8.581, 6.604], [8.949, 4.845, 6.355], [3.718, 6.763, 9.062], [0.843, 2.087, 14.017], [6.336, 7.982, 9.789], [8.551, 4.498, 9.164], [4.506, 0.606, 9.734], [1.906, 10.106, 7.058], [2.13, 1.106, 6.481], [9.264, 0.909, 11.522], [5.07, 1.144, 6.696], [5.334, 5.141, 7.714], [5.19, 8.483, 10.804], [5.952, 3.067, 12.518], [5.789, 0.985, 10.685], [7.747, 5.808, 9.712], [7.746, 10.481, 6.083], [3.649, 1.097, 5.898], [9.071, 6.394, 5.85], [4.926, 5.049, 10.566], [3.243, 7.722, 18.091], [9.815, 1.931, 7.583], [0.899, 1.515, 5.483], [5.944, 9.224, 12.035], [9.45, 4.824, 7.912], [9.256, 0.728, 8.522], [8.181, 7.773, 8.01], [7.981, 8.925, 5.644], [5.457, 0.806, 13.347], [7.928, 0.272, 12.24], [8.751, 1.072, 5.366], [1.122, 9.215, 11.896], [4.379, 7.348, 11.601], [1.145, 3.19, 9.98], [8.273, 0.829, 20.818], [6.773, 8.762, 24.127], [4.934, 6.904, 19.096], [8.523, 6.178, 23.028], [5.02, 0.926, 23.025], [10.131, 4.599, 20.466], [5.021, 6.175, 23.029], [0.272, 5.362, 18.634], [6.81, 4.68, 20.468], [9.363, 6.736, 15.984], [8.508, 1.68, 18.968], [10.223, 2.83, 18.203], [1.52, 10.057, 24.496], [10.186, 0.403, 18.946], [-0.224, 4.769, 22.549], [6.603, 7.874, 18.359], [-0.228, 8.765, 24.128], [1.521, 6.176, 23.032], [-0.232, 10.018, 22.544], [1.422, 0.576, 20.891], [-0.078, 8.02, 18.658], [3.269, 10.014, 22.541], [-0.228, 3.512, 24.13], [6.772, 2.039, 22.738], [1.519, 2.363, 24.553], [5.379, 6.224, 20.89], [6.701, 9.24, 17.075], [4.451, 5.537, 16.218], [8.548, 5.812, 20.929], [8.523, 7.614, 24.555], [10.063, 3.953, 15.705], [5.021, 10.055, 24.498], [6.803, 9.74, 20.444], [-0.228, 7.295, 22.738], [2.167, 3.09, 17.545], [7.043, 4.932, 15.919], [8.519, 10.055, 24.502], [3.408, -0.212, 20.404], [8.523, 0.927, 23.027], [3.272, 8.762, 24.126], [2.938, 9.37, 16.937], [1.521, 7.616, 24.556], [5.154, 0.573, 20.979], [3.298, 5.449, 19.35], [6.773, 10.012, 22.542], [3.271, 7.288, 22.74], [6.191, 5.223, 18.579], [3.751, 5.509, 13.257], [1.233, 3.288, 20.449], [3.354, 3.804, 20.595], [-0.229, 2.046, 22.735], [1.38, 1.748, 19.082], [8.531, 8.763, 20.557], [6.772, 7.289, 22.738], [8.518, 4.804, 24.499], [1.698, 6.862, 19.251], [7.062, 0.116, 18.569], [2.902, 0.142, 15.257], [5.022, 2.363, 24.552], [3.268, 4.762, 22.546], [-0.137, 9.518, 20.45], [1.218, 5.971, 20.946], [6.769, 4.763, 22.544], [3.27, 2.039, 22.738], [5.019, 4.804, 24.502], [3.27, 3.511, 24.129], [8.523, 2.363, 24.555], [1.519, 0.928, 23.024], [2.55, 0.033, 18.42], [5.022, 7.614, 24.552], [6.772, 3.51, 24.127], [1.521, 4.806, 24.508], [4.893, 9.497, 16.358], [5.845, 3.759, 17.03], [6.84, 7.772, 15.437], [1.037, 8.987, 16.222], [9.415, 2.501, 14.493], [10.006, 8.304, 16.882], [8.452, 6.987, 13.249], [7.504, 4.241, 12.043], [6.274, 5.766, 12.702], [3.29, 1.95, 19.795], [2.321, 9.858, 12.741], [3.412, 2.498, 13.188], [4.835, 8.8, 20.002], [8.403, 4.269, 13.838], [3.053, 7.776, 14.954], [0.788, 4.211, 17.148], [7.824, 6.351, 14.97], [8.423, 3.411, 20.057], [5.266, 3.47, 20.647], [3.051, 5.851, 15.181], [7.452, 2.592, 17.426], [8.693, 9.544, 16.556], [3.845, 9.462, 14.034], [5.357, 2.768, 15.122], [1.735, 8.578, 20.343], [0.081, 10.473, 11.57]]}, "run_times": ["melt and quench of 2 cells with the learned potential PET-MAD, 64 runs (170 atoms): 2,126 to 9,686 s each on 4 vCPUs (AMD EPYC, Intel Xeon).", "r²SCAN relaxation, 126 runs (170 atoms): 477 to 2,727 s each on 16 vCPUs (AMD EPYC, Intel Xeon).", "HSE06 single point, 4 runs (170 atoms): 732 to 1,342 s each on 16 vCPUs (AMD EPYC, Intel Xeon)."]}